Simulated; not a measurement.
{"formula": "Fe3C", "space_group": "Pnma", "property": "relaxed structure and ground state", "method": {"name": "B3LYP", "program": "dft", "in_general": "The crystal is relaxed with density functional theory in a plane-wave PAW code, using B3LYP, a hybrid functional that was fitted to molecules, with a fifth of exact exchange, with spin. DFT starts from a learned potential's guess (PET-MAD or PET-OMat) where that lies near the starting structure, and from the starting structure too where the guess goes far. A few collinear magnetic orders are tried wherever a moment survives, and the relaxation keeps the starting symmetry unless such an order lowers it. All this is at 0 K, for perfectly ordered crystals, without zero-point energy, spin–orbit coupling, a Hubbard U or long-range dispersion forces. Here r²SCAN relaxes each crystal first and searches its magnetic orders. B3LYP then relaxes it again on a coarser k-mesh, and its energy is corrected to the usual mesh by the change that r²SCAN shows between the two. In HSE06, where we tested it, that leaves an error of about 2 meV per atom in an insulator, and up to 20 in a metal. Where both functionals give a crystal no moments and a gap of over 0.15 eV, and r²SCAN shows that the coarser mesh displaces its structure, that is corrected in the same way.", "caveats": ["In a magnetic alloy or element, B3LYP has several states of the d orbitals, and one of lower symmetry may lie below this one. In our tests in HSE06 one did in four of eight such metals, by 0.04 to 0.21 eV per atom. Opposed spins can themselves lower the symmetry and reach such a state, so the difference between the two orders may be off by as much."]}, "notes": ["In a magnetic alloy or element, B3LYP has several states of the d orbitals, and one of lower symmetry may lie below this one. In our tests in HSE06 one did in four of eight such metals, by 0.04 to 0.21 eV per atom. Opposed spins can themselves lower the symmetry and reach such a state, so the difference between the two orders may be off by as much.", "B3LYP began from r²SCAN's result, and ran on a coarser k-mesh. Its energy is corrected to the usual mesh by the change that r²SCAN shows between the two, which in a metal leaves it uncertain by 5 to 20 meV per atom."], "structure": {"cell": {"a": 5.31, "b": 6.508, "c": 4.816}, "sites": [["Fe", "4c", 0.0412, 0.25, 0.1754], ["Fe", "8d", 0.1771, 0.0616, 0.6587], ["C", "4c", 0.3635, 0.25, 0.9472]], "relaxed_in": "B3LYP", "starting_structure": "a measured one from the Crystallography Open Database", "before_relaxation": {"space_group": "Pnma", "cell": {"a": 5.092, "b": 6.741, "c": 4.527}, "sites": [["Fe", "4c", 0.0388, 0.25, 0.1578], ["Fe", "8d", 0.1834, 0.0689, 0.6656], ["C", "4c", 0.3764, 0.25, 0.9426]]}}, "values": {"volume_Å3_per_atom": 10.4, "density_g_per_cm3": 7.17, "formation_energy_eV_per_atom": 0.281, "band_gap_eV": 0.0, "magnetic_order": "ferromagnetic", "net_spin_moment_μB_per_formula_unit": 8.1, "largest_atomic_spin_moment_μB": 2.79}, "measured": ["Measured at an unlisted temperature: a = 5.092 Å, b = 6.741 Å and c = 4.527 Å (Fruchart et al., Journal of Solid State Chemistry, 1984; COD 1008725). The relaxed volume is 7.1% larger. In the measured cell, the relaxed fractional coordinates put every atom within 0.09 Å of its measured place."], "notes_on_the_results": {"notes": ["Relaxed Fe₃C: space group Pnma, 16 atoms in the primitive cell, 10.40 Å³ per atom, 7.17 g/cm³", "Neighbours: Fe1 has 2 C at 2.03 and 2.05 Å (150° apart) and 12 Fe at 2.47 to 2.87 Å. Fe2 has 3 C (1 at 2.10, 1 at 2.13 and 1 at 2.28 Å) and 11 Fe at 2.45 to 2.87 Å. C has 8 Fe at 2.03 to 2.28 Å.", "Formation energy: 0.281 eV per atom, from ferromagnetic bcc Fe (space group Im-3m) and graphite (space group P6_3/mmc).", "Magnetism: ferromagnetic, with a net moment of 8.10 μB per formula unit (μ₀M = 2.270 T). The moments within atomic spheres, whose radii are about 0.4 of each atom's shortest bond and so grow with it, are Fe1 2.71, Fe2 2.79, C −0.17 μB. r²SCAN searched the magnetic orders from 16 collinear starts, and its best with opposed spins was then relaxed in B3LYP too. In B3LYP that lies 70 meV per Fe above parallel spins, give or take 27 on these k-meshes. In r²SCAN itself, the best order with opposed spins lies 130 meV per Fe above parallel spins.", "r²SCAN had relaxed the crystal to 9.62 Å³ per atom.", "Band gap (B3LYP): none, so it is a metal."]}, "run_times": {"this_calculation": ["r²SCAN single point, 10 runs (16 atoms): from 30 s (72 k-points, spin-polarised) to 3.7 min (200 k-points, spin-polarised, light settings) on 4 vCPUs, summing to 19 min.", "r²SCAN single point, 13 runs (spin-polarised): from 20 s (16 atoms, 200 k-points, light settings) to 97 s (16 atoms, 560 k-points) on 16 vCPUs, summing to 8.8 min.", "r²SCAN relaxation, 6 runs (16 atoms, spin-polarised): from 85 s (240 k-points, 2 steps) to 4.4 min (240 k-points, 10 steps) on 16 vCPUs (Intel Xeon), summing to 18 min.", "B3LYP single point, 4 runs (16 atoms, 72 k-points, spin-polarised): 14 to 15 min each on 16 vCPUs, summing to 58 min.", "B3LYP relaxation, 2 runs (16 atoms, 72 k-points, spin-polarised, 8 steps): 34 to 65 min each on 16 vCPUs.", "Together these used 51 vCPU-hours."]}}